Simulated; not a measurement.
{"material": "amorphous SiO₂/largely crystalline HfO₂ with an oxide layer of 75% La and 25% Sm", "family": "dipole layers between amorphous silica and largely crystalline hafnia", "design": {"dopant": "La", "codopant": "Sm", "share": 25}, "added_cations_1e14_per_cm2": {"La": 5.44, "Sm": 1.81}, "method": "Learned potentials made this structure. NEP89 quenched the two films, and PET-MAD relaxed them, and then, with every mass set to 25 u, melted the middle of the stack at 5000 K, held it at 3200 K for 4.5 ps, cooled it to 1400 K in 9 ps and then to 100 K, and relaxed it. r²SCAN in our DFT code at 500 eV (PAW, Γ point, dipole correction) then relaxed it for up to 12 steps, towards 0.12 eV/Å. Atoms tagged 0 stayed where the potentials put them, and those tagged 2 moved as one body. The undoped stacks' and crystalline oxides' values were calculated beforehand in our DFT code, with the same PAW files. A threshold shift is the vacuum step of a blank, which is the same stack with a layer of HfO₂, less this stack's. The learned potential is poor for open 4f shells, so it melted Y in place of Sm, and only the DFT relaxation tells the two apart. There Sm is trivalent, with its 4f electrons held in the core, so their levels are left out of the gap.", "check_against_measurements": "This method missed its check: for six elements, differences between mean shifts were 0.32 V off, where 0.25 was allowed and predicting no change gives 0.44. That supports a large change's direction, and not its size. The other quantities are unchecked. No measured shift was compared for Sm.", "limits": "There is no silicon channel, gate metal or fixed charge, and the layer was put at the interface by hand. The potentials have no explicit long-range electrostatics. PET-MAD's energies favour large dipoles more than r²SCAN's do, so it probably exaggerates differences between layers. The slab's free faces can set its gap. The melt's height is fixed by an assumed volume for each oxide, which the added thickness mostly repeats.", "note": "This is one small glass. Its step scatters from glass to glass by 0.6 to 1.2 V, depending on the layer, so only the mean of many is a prediction. A state's shares are as our DFT code divides it among the atoms, and another division would give other shares.", "caution": "Some of these results are doubtful; see the notes after them.", "zero_of_the_shifts": "The blank only adds HfO₂ to HfO₂, which should shift nothing, yet its vacuum step lies 0.26 ± 0.05 V from that of the stack with no layer, for an unknown cause. So the zero of these shifts is unsure by about that much, and those from the blank were mostly more negative than the measured ones.", "threshold_shift_of_all_cells_V": {"mean": -0.629, "standard_error": 0.072, "cells": 127, "mean_from_the_stack_with_no_layer": -0.373}, "r2SCAN": {"vacuum_step_hafnia_less_silica_eV": -0.133, "slab_gap_eV": 3.95, "highest_filled_state_shares": {"Si": 0.0, "O": 0.96, "Hf": 0.04, "Sm": 0.0, "La": 0.0}, "lowest_empty_state_shares": {"Si": 0.2, "O": 0.66, "Hf": 0.03, "Sm": 0.01, "La": 0.1}, "threshold_shift_V": -1.799, "largest_force_left_eV_per_angstrom": 0.052, "dopants": {"La": {"effective_coordination_number": 5.45, "oxygen_bond_angstrom": 2.429, "share_of_its_oxygens_on_Si": 0.42, "share_of_its_oxygens_on_Hf": 0.65}, "Sm": {"effective_coordination_number": 5.82, "oxygen_bond_angstrom": 2.394, "share_of_its_oxygens_on_Si": 0.33, "share_of_its_oxygens_on_Hf": 0.67}}, "Si_O_Si_bridges": 42, "oxygens_on_one_Si": 12, "O_O_bonds": 0}, "structure_from_the_learned_potentials": {"cell_angstrom": [10.5, 10.5, 30.0], "elements": "Si O O O O Si Si O O O Si O Si O O Si Si O Si Si O O O O O O O Si O O Si O O O O O O O Si O Si Si O O Si O Si O O O O Si O O O O Si O O O Si O O Si O O Si O O Si Si Si O Hf Hf O O O O O O O O Hf O Hf O O O O O Hf O Hf O Hf O O O O O Hf Hf O O Hf Hf O O O O O Hf Hf O O O O Hf Hf O O O O Hf Hf O O O O Hf Hf O O Hf Hf O Hf Hf O O O Hf O O Sm La La O La Sm O O O La O O O O O La O La O", "tags": "00000101101101110010101010110010110000110110010101101101111000011010010022122212111111222121212112212111221211122211112212211211122222211221221111111111111111111111", "positions_angstrom": [[2.89, 8.423, 6.038], [7.888, 6.806, 6.386], [8.286, 2.009, 7.365], [9.665, 8.575, 5.89], [4.387, 8.602, 5.463], [7.604, 3.569, 14.76], [6.776, 9.222, 8.92], [4.042, 3.051, 10.268], [0.788, 4.689, 13.313], [8.072, 8.752, 8.056], [1.323, 7.785, 17.292], [10.331, 5.748, 10.948], [1.938, 3.24, 7.105], [7.086, 10.327, 10.023], [0.682, 8.908, 16.288], [9.097, 5.124, 10.094], [1.843, 8.073, 8.579], [3.144, 2.26, 6.626], [6.538, 6.755, 10.899], [1.388, 6.0, 6.58], [6.389, 2.109, 10.798], [4.971, 0.527, 5.873], [0.033, 7.547, 18.325], [1.742, 9.541, 5.681], [9.4, 3.532, 10.09], [8.966, 5.626, 8.575], [7.732, 5.674, 10.826], [10.257, 3.611, 14.042], [0.643, 9.047, 8.038], [0.4, 2.81, 6.801], [10.129, 2.077, 10.286], [2.182, 4.626, 6.342], [1.758, 6.864, 12.339], [6.188, 4.0, 14.133], [7.006, 9.18, 5.628], [5.868, 2.868, 6.317], [1.496, 6.551, 8.111], [10.315, 5.756, 6.282], [2.223, 8.318, 11.747], [6.419, 7.825, 9.725], [8.16, 8.385, 6.462], [7.414, 0.877, 11.245], [8.742, 4.248, 13.777], [10.125, 0.452, 6.41], [8.85, 5.644, 6.951], [3.522, 1.862, 13.564], [0.329, 9.528, 6.5], [2.1, 8.222, 10.131], [4.987, 1.571, 8.377], [1.201, 2.279, 10.791], [1.407, 9.495, 12.383], [9.874, 1.693, 7.382], [9.022, 1.241, 11.136], [3.83, 8.378, 12.108], [2.157, 7.042, 5.603], [4.562, 6.436, 13.881], [4.814, 7.178, 12.504], [2.267, 4.59, 11.19], [6.471, 7.567, 12.375], [5.635, 9.435, 7.793], [4.702, 1.822, 6.784], [6.578, 3.609, 8.679], [3.113, 8.473, 7.655], [1.082, 5.476, 11.933], [10.493, 2.164, 13.444], [1.97, 3.516, 8.69], [2.385, 3.28, 10.215], [10.328, 1.296, 8.867], [8.047, 4.34, 6.487], [5.502, 2.61, 9.535], [7.188, 3.207, 7.209], [5.518, 9.542, 6.18], [3.533, 2.141, 22.71], [0.032, 0.67, 24.103], [10.455, 4.2, 20.336], [7.028, 2.14, 22.714], [5.278, 4.628, 24.479], [5.284, 7.069, 24.53], [3.615, 4.188, 18.73], [5.284, 9.877, 24.476], [8.927, 8.549, 20.906], [5.12, 9.41, 18.335], [2.094, 6.53, 16.696], [3.35, 5.221, 20.44], [2.446, 8.66, 18.126], [1.733, 0.25, 17.624], [0.03, 4.668, 22.522], [0.027, 7.392, 22.717], [0.038, 9.919, 22.518], [1.783, 8.412, 20.88], [1.785, 9.874, 24.473], [6.782, 2.448, 20.337], [3.53, 4.669, 22.524], [3.308, 2.164, 19.617], [0.031, 2.143, 22.716], [5.837, 0.736, 17.941], [7.62, 0.137, 16.96], [3.531, 7.389, 22.72], [8.779, 4.628, 24.478], [6.768, 2.848, 18.354], [7.035, 7.388, 22.711], [9.076, 9.121, 16.958], [3.582, 8.899, 20.004], [6.099, 8.827, 15.19], [1.785, 1.816, 24.526], [3.534, 0.67, 24.101], [3.636, 1.467, 15.473], [8.777, 7.072, 24.537], [7.49, 0.608, 19.592], [9.311, 5.876, 20.248], [8.728, 3.125, 20.791], [3.537, 9.914, 22.519], [7.031, 5.922, 24.106], [8.779, 3.258, 23.005], [5.125, 3.544, 20.845], [5.405, 8.713, 20.894], [8.009, 2.038, 15.042], [5.686, 6.267, 16.767], [7.03, 0.672, 24.105], [8.78, 8.508, 23.002], [8.704, 7.224, 16.213], [1.778, 4.624, 24.478], [8.785, 9.881, 24.47], [3.244, 10.04, 16.04], [7.097, 0.087, 14.782], [1.78, 8.505, 23.002], [10.219, 0.147, 17.854], [3.912, 6.9, 19.704], [7.844, 8.32, 18.513], [5.279, 1.821, 24.532], [5.28, 3.26, 23.004], [5.284, 8.506, 23.003], [1.775, 7.066, 24.532], [7.031, 9.918, 22.521], [0.026, 5.92, 24.108], [7.204, 9.245, 20.17], [1.936, 3.348, 20.828], [1.782, 3.258, 23.002], [3.528, 5.92, 24.109], [10.034, 4.134, 18.374], [8.779, 1.821, 24.532], [7.032, 4.666, 22.523], [0.08, 7.435, 20.392], [5.051, 6.074, 11.234], [1.394, 5.775, 20.233], [4.401, 8.194, 16.62], [4.091, 3.957, 13.24], [0.587, 0.115, 14.136], [3.683, 3.656, 15.637], [8.357, 5.963, 18.038], [5.286, 4.14, 17.049], [7.587, 4.328, 16.228], [7.096, 0.389, 12.736], [10.406, 3.669, 15.652], [1.712, 4.109, 17.002], [4.075, 1.817, 17.646], [8.96, 9.8, 14.977], [2.696, 0.227, 19.521], [1.605, 1.467, 15.947], [1.571, 2.188, 18.428], [6.992, 6.678, 14.79], [5.144, 1.215, 19.898], [9.097, 2.182, 17.297], [5.62, 1.129, 15.803]]}, "structure_after_r2SCAN": {"cell_angstrom": [10.5, 10.5, 30.0], "elements": "Si O O O O Si Si O O O Si O Si O O Si Si O Si Si O O O O O O O Si O O Si O O O O O O O Si O Si Si O O Si O Si O O O O Si O O O O Si O O O Si O O Si O O Si O O Si Si Si O Hf Hf O O O O O O O O Hf O Hf O O O O O Hf O Hf O Hf O O O O O Hf Hf O O Hf Hf O O O O O Hf Hf O O O O Hf Hf O O O O Hf Hf O O O O Hf Hf O O Hf Hf O Hf Hf O O O Hf O O Sm La La O La Sm O O O La O O O O O La O La O", "tags": "00000101101101110010101010110010110000110110010101101101111000011010010022122212111111222121212112212111221211122211112212211211122222211221221111111111111111111111", "positions_angstrom": [[2.89, 8.423, 6.038], [7.888, 6.806, 6.386], [8.286, 2.009, 7.365], [9.665, 8.575, 5.89], [4.387, 8.602, 5.463], [7.76, 3.746, 14.645], [6.776, 9.222, 8.92], [4.072, 3.085, 10.244], [0.892, 4.817, 13.236], [8.072, 8.752, 8.056], [1.454, 8.01, 17.128], [10.382, 5.864, 10.902], [1.938, 3.24, 7.105], [7.096, 10.327, 10.006], [0.802, 9.068, 16.074], [9.149, 5.158, 10.101], [1.843, 8.073, 8.579], [3.144, 2.26, 6.626], [6.586, 6.781, 10.891], [1.388, 6.0, 6.58], [6.414, 2.12, 10.765], [4.971, 0.527, 5.873], [0.173, 7.789, 18.162], [1.742, 9.541, 5.681], [9.493, 3.576, 10.117], [8.966, 5.626, 8.575], [7.769, 5.688, 10.823], [10.348, 3.713, 13.887], [0.643, 9.047, 8.038], [0.4, 2.81, 6.801], [10.176, 2.09, 10.295], [2.182, 4.626, 6.342], [1.915, 6.921, 12.272], [6.283, 4.185, 14.154], [7.006, 9.18, 5.628], [5.868, 2.868, 6.317], [1.496, 6.551, 8.111], [10.315, 5.756, 6.282], [2.339, 8.398, 11.708], [6.411, 7.803, 9.681], [8.16, 8.385, 6.462], [7.438, 0.898, 11.202], [8.845, 4.374, 13.577], [10.125, 0.452, 6.41], [8.85, 5.644, 6.951], [3.74, 2.017, 13.373], [0.329, 9.528, 6.5], [2.156, 8.261, 10.104], [4.987, 1.571, 8.377], [1.267, 2.247, 10.757], [1.508, 9.568, 12.326], [9.874, 1.693, 7.382], [9.037, 1.256, 11.094], [3.95, 8.5, 12.019], [2.157, 7.042, 5.603], [4.684, 6.7, 13.954], [4.933, 7.344, 12.533], [2.29, 4.638, 11.093], [6.582, 7.692, 12.3], [5.635, 9.435, 7.793], [4.702, 1.822, 6.784], [6.578, 3.609, 8.679], [3.113, 8.473, 7.655], [1.165, 5.575, 11.85], [10.584, 2.29, 13.24], [1.97, 3.516, 8.69], [2.417, 3.28, 10.201], [10.328, 1.296, 8.867], [8.047, 4.34, 6.487], [5.512, 2.614, 9.525], [7.188, 3.207, 7.209], [5.518, 9.542, 6.18], [3.761, 2.436, 22.506], [0.26, 0.966, 23.9], [10.668, 4.448, 20.139], [7.256, 2.436, 22.511], [5.505, 4.923, 24.276], [5.511, 7.364, 24.327], [3.761, 4.412, 18.51], [5.512, 10.173, 24.273], [9.168, 8.824, 20.71], [5.208, 9.652, 18.157], [2.274, 6.766, 16.55], [3.572, 5.478, 20.209], [2.546, 8.91, 17.965], [1.893, 0.485, 17.478], [0.257, 4.964, 22.319], [0.255, 7.687, 22.514], [0.265, 10.215, 22.315], [2.004, 8.654, 20.69], [2.013, 10.17, 24.27], [6.979, 2.686, 20.166], [3.758, 4.964, 22.321], [3.453, 2.41, 19.435], [0.258, 2.438, 22.513], [5.973, 0.939, 17.803], [7.759, 0.332, 16.838], [3.758, 7.685, 22.517], [9.006, 4.923, 24.275], [6.97, 3.06, 18.182], [7.263, 7.683, 22.508], [9.222, 9.304, 16.842], [3.788, 9.161, 19.814], [6.272, 8.991, 15.081], [2.012, 2.112, 24.323], [3.761, 0.966, 23.898], [3.766, 1.628, 15.293], [9.004, 7.368, 24.334], [7.649, 0.843, 19.431], [9.523, 6.119, 20.12], [8.934, 3.381, 20.585], [3.764, 10.21, 22.316], [7.259, 6.217, 23.903], [9.007, 3.553, 22.802], [5.36, 3.853, 20.625], [5.609, 8.962, 20.7], [8.144, 2.21, 14.906], [5.982, 6.441, 16.678], [7.257, 0.968, 23.902], [9.008, 8.803, 22.799], [8.888, 7.392, 16.128], [2.006, 4.92, 24.275], [9.012, 10.176, 24.267], [3.357, 10.228, 15.832], [7.216, 0.253, 14.714], [2.008, 8.801, 22.799], [10.386, 0.333, 17.676], [4.125, 7.155, 19.44], [7.979, 8.547, 18.376], [5.506, 2.116, 24.329], [5.507, 3.556, 22.801], [5.511, 8.801, 22.8], [2.002, 7.362, 24.329], [7.259, 10.213, 22.318], [0.254, 6.216, 23.905], [7.422, 9.493, 20.042], [2.149, 3.615, 20.642], [2.009, 3.554, 22.799], [3.755, 6.215, 23.906], [10.199, 4.41, 18.191], [9.006, 2.116, 24.328], [7.26, 4.961, 22.32], [0.303, 7.675, 20.221], [5.115, 6.126, 11.333], [1.613, 6.023, 20.003], [4.486, 8.259, 16.459], [4.195, 4.14, 13.122], [0.693, 0.244, 14.06], [3.722, 3.822, 15.407], [8.414, 6.175, 17.986], [5.478, 4.262, 16.785], [7.852, 4.532, 16.083], [7.116, 0.429, 12.682], [10.506, 3.771, 15.486], [1.824, 4.332, 16.809], [4.188, 2.01, 17.472], [9.076, 9.954, 14.85], [2.863, 0.474, 19.352], [1.742, 1.669, 15.778], [1.671, 2.426, 18.275], [7.239, 6.866, 14.705], [5.3, 1.484, 19.738], [9.259, 2.392, 17.19], [5.759, 1.377, 15.68]]}, "notes_on_the_results": {"known_limit": "Where our DFT code holds a lanthanide's 4f shell in the core, it uses pslibrary's PAW files with an added f projector. That projector was set by agreement with VASP, so a repeat in VASP isn't wholly independent. "}, "run_times": ["melt and quench of 2 cells with the learned potential PET-MAD, 64 runs (164 atoms): 2,258 to 6,462 s each on 4 vCPUs (AMD EPYC, Intel Xeon).", "r²SCAN relaxation in our DFT code, 128 runs (164 atoms): 135 to 974 s each on 16 vCPUs (AMD EPYC, Intel Xeon).", "HSE06 single point in our DFT code, 4 runs (164 atoms): 419 to 680 s each on 16 vCPUs (AMD EPYC, Intel Xeon)."]}